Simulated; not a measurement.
{"formula": "YAl2Sn", "space_group": "P4/mmm", "property": "electric field gradients and quadrupole couplings", "method": {"name": "r²SCAN", "program": "dft", "known_error": "In our tests on 74 crystals, 83 quadrupole couplings of various elements lay typically 10% from the measured ones, and within 25% four times in five, though small ones can be far off."}, "notes": ["The gradients are for atoms at rest. Vzz is the tensor's principal value of largest size. A coupling is the size of eQVzz/h, for the isotope's tabulated quadrupole moment Q (Stone, IAEA, INDC(NDS)-0833, 2021).", "Spin–orbit coupling is left out, which can move the gradients at and beside Sn. In our tests it moved some heavy elements' by next to nothing, and Bi's in Bi₂Se₃ by over half."], "caution": "Some of these results are doubtful; see the notes after them.", "values": {"sites": {"Y": {"Vzz_1e21_V_per_m2": -1.01, "asymmetry": 0.0}, "Al": {"Vzz_1e21_V_per_m2": 2.11, "asymmetry": 0.59, "Vzz_axis": "at right angles to c", "isotope": "27Al", "quadrupole_coupling_size_MHz": 7.5, "highest_NQR_line_MHz": 2.12}, "Sn": {"Vzz_1e21_V_per_m2": 16.6, "asymmetry": 0.0}}}, "structure": {"cell": {"a": 4.409, "c": 4.392}, "sites": [["Y", "1a", 0, 0, 0], ["Al", "2e", 0, 0.5, 0.5], ["Sn", "1c", 0.5, 0.5, 0]], "relaxed_in": "r²SCAN", "starting_structure": "a calculated one from the Alexandria database"}, "ground_state": {"method": "r²SCAN", "program": "dft", "energy_above_hull_meV_per_atom": 94, "magnetic_order": "none"}, "notes_on_the_results": {"notes": ["By Löwdin's projections, Al's p orbital along the axis of Vzz holds 0.58 electrons, and the two across it 0.73 each on average. These counts move charge from anions to cations, so they compare only between sites with like neighbours, and to about 0.03 electron. In our tests an imbalance of under 0.2 electron followed the gradient poorly.", "At Y and Sn, a coarser mesh of k-points may change the gradient by up to a quarter, or by 0.04 × 10²¹ V/m² where it is small."]}, "run_times": {"this_property": ["r²SCAN single point with electric field gradients (4 atoms, 11,492 k-points): 13 s on 16 vCPUs (AMD EPYC).", "r²SCAN single point with electric field gradients (4 atoms, 4,394 k-points): 10 s on 4 vCPUs (AMD EPYC).", "r²SCAN single point (4 atoms, 2,420 k-points): 13 s on 4 vCPUs (Intel Xeon).", "Together these used 5.0 vCPU-minutes."]}}